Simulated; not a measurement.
{"series": "Ions by the loss of PF3 from RhH(PF3)ₙ, in the gas", "what_changes": "the number of PF3 ligands, n", "about": "These values are gathered from the members' own records, and the series may have further members that aren't given here. A pair of members is compared in the methods that have both. The methods disagree on it if two put it in opposite orders, each by more than any stated margin, and it's otherwise too close to tell if one is within that margin. Signs are counted likewise. A percentage is null where the mean size is within the margin. Agreement between methods doesn't show that they're right.", "quantities": [{"quantity": "the threshold at 0 K of dissociative attachment, with the electron on what is lost, in eV", "methods_and_checks": ["A threshold is the least energy that an electron has to bring for the parts at rest, with no barrier or resonance calculated, and a negative one means that the step gives out energy. Single points in PySCF, in a triple-zeta basis with diffuse functions (quadruple zeta for CCSD(T)), on ωB97X-D3(BJ) structures, with a shared spin–orbit shift and, unless the value is vertical, zero-point energy. A member may never have been made. Each ion has the lowest form that any start reached. Other isomers weren't searched for, and may lie lower. Thresholds of attachment aren't checked against measurements."], "members": [{"member": "e⁻ + RhH(PF3) → RhH + PF3⁻", "note": "ωB97M-V is 0.41 eV from CCSD(T) for this value, so the main value is unsure.", "ωB97M-V": 2.27, "PBE0-D3(BJ)": 2.24, "r²SCAN-D4": 2.44, "B2GP-PLYP-D3(BJ)": 2.69, "CCSD(T)": 2.69}, {"member": "e⁻ + RhH(PF3)2 → RhH(PF3) + PF3⁻", "ωB97M-V": 1.81, "PBE0-D3(BJ)": 1.8, "r²SCAN-D4": 1.86, "B2GP-PLYP-D3(BJ)": 1.96}, {"member": "e⁻ + RhH(PF3)3 → RhH(PF3)2 + PF3⁻", "ωB97M-V": 2.02, "PBE0-D3(BJ)": 2.0, "r²SCAN-D4": 2.02, "B2GP-PLYP-D3(BJ)": 2.22}, {"member": "e⁻ + RhH(PF3)4 → RhH(PF3)3 + PF3⁻", "ωB97M-V": 1.66, "PBE0-D3(BJ)": 1.62, "r²SCAN-D4": 1.65, "B2GP-PLYP-D3(BJ)": 1.88}], "agreement": {"margin": 0.05, "all methods": {"on_each_member's_sign": {"agree": 4, "disagree": 0}, "on_each_pair's_order": {"agree": 6, "disagree": 0}}, "PBE0-D3(BJ) against ωB97M-V": {"on_each_member's_sign": {"agree": 4, "disagree": 0}, "on_each_pair's_order": {"agree": 6, "disagree": 0}, "mean_difference": -0.025, "mean_absolute_difference_as_percent_of_the_mean_size": 1.3, "mean_absolute_difference_in_changes_between_members_as_percent_of_their_mean_size": 4.9}, "r²SCAN-D4 against ωB97M-V": {"on_each_member's_sign": {"agree": 4, "disagree": 0}, "on_each_pair's_order": {"agree": 6, "disagree": 0}, "mean_difference": 0.0525, "mean_absolute_difference_as_percent_of_the_mean_size": 3.0, "mean_absolute_difference_in_changes_between_members_as_percent_of_their_mean_size": 28.9}, "B2GP-PLYP-D3(BJ) against ωB97M-V": {"on_each_member's_sign": {"agree": 4, "disagree": 0}, "on_each_pair's_order": {"agree": 6, "disagree": 0}, "mean_difference": 0.247, "mean_absolute_difference_as_percent_of_the_mean_size": 12.8, "mean_absolute_difference_in_changes_between_members_as_percent_of_their_mean_size": 40.7}}}, {"quantity": "the threshold at 0 K of dissociative ionisation, in eV", "methods_and_checks": ["A threshold is the least energy that an electron has to bring for the parts at rest, with no barrier or resonance calculated, and a negative one means that the step gives out energy. Single points in PySCF, in a triple-zeta basis with diffuse functions (quadruple zeta for CCSD(T)), on ωB97X-D3(BJ) structures, with a shared spin–orbit shift and, unless the value is vertical, zero-point energy. A member may never have been made. Each ion has the lowest form that any start reached. Other isomers weren't searched for, and may lie lower. The check that follows covers only the members that are marked as within it. On 16 measured thresholds of dissociative ionisation (of halomethanes, three hydrides and three carbonyls), ωB97M-V is off by a mean of 0.25 eV (2.1%), which passes the limit of 3% that was set beforehand, as do its trends."], "members": [{"member": "e⁻ + RhH(PF3) → RhH⁺ + PF3 + 2 e⁻", "note": "ωB97M-V is 0.46 eV from CCSD(T) for this value, so the main value is unsure.", "ωB97M-V": 10.17, "PBE0-D3(BJ)": 10.57, "r²SCAN-D4": 10.96, "B2GP-PLYP-D3(BJ)": 10.82, "CCSD(T)": 10.63}, {"member": "e⁻ + RhH(PF3)2 → RhH(PF3)⁺ + PF3 + 2 e⁻", "ωB97M-V": 9.34, "PBE0-D3(BJ)": 9.49, "r²SCAN-D4": 9.64, "B2GP-PLYP-D3(BJ)": 9.74}, {"member": "e⁻ + RhH(PF3)3 → RhH(PF3)2⁺ + PF3 + 2 e⁻", "ωB97M-V": 9.57, "PBE0-D3(BJ)": 9.71, "r²SCAN-D4": 9.87, "B2GP-PLYP-D3(BJ)": 10.06}, {"member": "e⁻ + RhH(PF3)4 → RhH(PF3)3⁺ + PF3 + 2 e⁻", "ωB97M-V": 9.61, "PBE0-D3(BJ)": 9.71, "r²SCAN-D4": 9.84, "B2GP-PLYP-D3(BJ)": 10.17}], "agreement": {"margin": 0.05, "all methods": {"on_each_member's_sign": {"agree": 4, "disagree": 0}, "on_each_pair's_order": {"agree": 5, "disagree": 0, "too_close_to_tell": 1}}, "PBE0-D3(BJ) against ωB97M-V": {"on_each_member's_sign": {"agree": 4, "disagree": 0}, "on_each_pair's_order": {"agree": 5, "disagree": 0, "too_close_to_tell": 1}, "mean_difference": 0.198, "mean_absolute_difference_as_percent_of_the_mean_size": 2.0, "mean_absolute_difference_in_changes_between_members_as_percent_of_their_mean_size": 36.0}, "r²SCAN-D4 against ωB97M-V": {"on_each_member's_sign": {"agree": 4, "disagree": 0}, "on_each_pair's_order": {"agree": 5, "disagree": 0, "too_close_to_tell": 1}, "mean_difference": 0.405, "mean_absolute_difference_as_percent_of_the_mean_size": 4.2, "mean_absolute_difference_in_changes_between_members_as_percent_of_their_mean_size": 66.4}, "B2GP-PLYP-D3(BJ) against ωB97M-V": {"on_each_member's_sign": {"agree": 4, "disagree": 0}, "on_each_pair's_order": {"agree": 5, "disagree": 0, "too_close_to_tell": 1}, "mean_difference": 0.525, "mean_absolute_difference_as_percent_of_the_mean_size": 5.4, "mean_absolute_difference_in_changes_between_members_as_percent_of_their_mean_size": 32.4}}}, {"quantity": "the threshold at 0 K of dissociative attachment, with the electron on what remains, in eV", "methods_and_checks": ["A threshold is the least energy that an electron has to bring for the parts at rest, with no barrier or resonance calculated, and a negative one means that the step gives out energy. Single points in PySCF, in a triple-zeta basis with diffuse functions (quadruple zeta for CCSD(T)), on ωB97X-D3(BJ) structures, with a shared spin–orbit shift and, unless the value is vertical, zero-point energy. A member may never have been made. Each ion has the lowest form that any start reached. Other isomers weren't searched for, and may lie lower. Thresholds of attachment aren't checked against measurements."], "members": [{"member": "e⁻ + RhH(PF3) → RhH⁻ + PF3", "note": "In the reference determinant of CCSD(T), RhH⁻ is a mixture of spins (⟨S²⟩ is 1.13, against 0.75 for a pure doublet), which makes CCSD(T) and B2GP-PLYP-D3(BJ) less sure.", "ωB97M-V": 1.13, "PBE0-D3(BJ)": 1.24, "r²SCAN-D4": 1.35, "B2GP-PLYP-D3(BJ)": 1.72, "CCSD(T)": 1.3}, {"member": "e⁻ + RhH(PF3)2 → RhH(PF3)⁻ + PF3", "ωB97M-V": -0.04, "PBE0-D3(BJ)": 0.17, "r²SCAN-D4": 0.27, "B2GP-PLYP-D3(BJ)": 0.12}, {"member": "e⁻ + RhH(PF3)3 → RhH(PF3)2⁻ + PF3", "ωB97M-V": -0.04, "PBE0-D3(BJ)": 0.03, "r²SCAN-D4": -0.04, "B2GP-PLYP-D3(BJ)": 0.05}, {"member": "e⁻ + RhH(PF3)4 → RhH(PF3)3⁻ + PF3", "ωB97M-V": -0.65, "PBE0-D3(BJ)": -0.57, "r²SCAN-D4": -0.63, "B2GP-PLYP-D3(BJ)": -0.53}], "agreement": {"margin": 0.05, "all methods": {"on_each_member's_sign": {"agree": 2, "disagree": 0, "too_close_to_tell": 2}, "on_each_pair's_order": {"agree": 5, "disagree": 0, "too_close_to_tell": 1}}, "PBE0-D3(BJ) against ωB97M-V": {"on_each_member's_sign": {"agree": 2, "disagree": 0, "too_close_to_tell": 2}, "on_each_pair's_order": {"agree": 5, "disagree": 0, "too_close_to_tell": 1}, "mean_difference": 0.118, "mean_absolute_difference_as_percent_of_the_mean_size": 25.3, "mean_absolute_difference_in_changes_between_members_as_percent_of_their_mean_size": 8.4}, "r²SCAN-D4 against ωB97M-V": {"on_each_member's_sign": {"agree": 2, "disagree": 0, "too_close_to_tell": 2}, "on_each_pair's_order": {"agree": 5, "disagree": 0, "too_close_to_tell": 1}, "mean_difference": 0.138, "mean_absolute_difference_as_percent_of_the_mean_size": 29.6, "mean_absolute_difference_in_changes_between_members_as_percent_of_their_mean_size": 21.2}, "B2GP-PLYP-D3(BJ) against ωB97M-V": {"on_each_member's_sign": {"agree": 2, "disagree": 0, "too_close_to_tell": 2}, "on_each_pair's_order": {"agree": 5, "disagree": 0, "too_close_to_tell": 1}, "mean_difference": 0.24, "mean_absolute_difference_as_percent_of_the_mean_size": 51.6, "mean_absolute_difference_in_changes_between_members_as_percent_of_their_mean_size": 28.8}}}]}